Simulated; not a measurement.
{"formula": "Sc4RhZn2In", "space_group": "R-3m", "property": "orbital make-up of the electronic states", "method": {"name": "r²SCAN, with Löwdin's projections of the states", "program": "our DFT code", "known_error": "In our tests on 61 crystals, our DFT code and VASP agreed within 0.05 eV on a centre and 1 point on a share nine times in ten, but another choice of orbitals often changes a share by 10 to 60% of itself, and typically moves a centre by 0.1 eV, or by 0.3 for an early metal's d and 0.7 for a metal's p."}, "notes": ["Our DFT code projects the states on free atoms' orbitals, made orthogonal by Löwdin's method, and our own script averages over energy, so counts and shares are approximate.", "A shell's centre is the mean energy of the middle 80% of its filled states, over all its element's atoms, and its marks are the means around their 10% and 90% points. Its count includes its share of the bonds, so a formally empty shell has one too.", "In our tests against measurement (in arXiv:1505.05245 and arXiv:2007.11150), r²SCAN put the d states of Zn and Cd 1.6 to 3.2 eV too high.", "Energies are from the Fermi level, and states are counted down to −12 eV, or −17 for Sc 3d, Zn 3d, In 5s and In 5p. A shell may have gaps between its marks, so its centre is a mean and needn't be a level. Weight in a distant band can pull a mark far out, and the centre too.", "Densities of states are of both spins, and are converged to about 5%, except beside narrow peaks and in dips. Those at the Fermi level are averaged over about 0.1 eV, so beside a steep edge they take in its tail.", "The rest of the states lies in shells that aren't named, such as most elements' outer s, or in no orbital, as between the atoms. Most metals' empty p shells aren't projected on, so their neighbours' counts and shares take in part of that weight.", "The d shell of Sc is wide enough to take in part of the neighbours' states, so its weight in the filled states and at the Fermi level can be too high.", "These states are calculated without spin–orbit coupling, which would split In 5p."], "structure": {"cell": {"a": 4.76, "c": 23.148}, "sites": [["Sc", "6c", 0, 0, 0.1163], ["Sc", "6c", 0, 0, 0.3689], ["Rh", "3a", 0, 0, 0], ["Zn", "6c", 0, 0, 0.2467], ["In", "3b", 0, 0, 0.5]], "relaxed_in": "r²SCAN", "starting_structure": "a calculated one from the Alexandria database"}, "values": {"filled_shells": {"Sc 3d": {"electrons_per_atom": 2.0, "centre_eV": -1.84, "lower_mark_eV": -4.6, "upper_mark_eV": -0.3}, "Rh 4d": {"electrons_per_atom": 8.4, "centre_eV": -2.78, "lower_mark_eV": -3.4, "upper_mark_eV": -2.0}, "Zn 3d": {"electrons_per_atom": 9.9, "centre_eV": -7.37, "lower_mark_eV": -7.4, "upper_mark_eV": -7.3}, "In 5s": {"electrons_per_atom": 1.3, "centre_eV": -6.13, "lower_mark_eV": -7.9, "upper_mark_eV": -3.6}, "In 5p": {"electrons_per_atom": 3.0, "centre_eV": -2.42, "lower_mark_eV": -5.6, "upper_mark_eV": -0.8}}, "states_at_the_fermi_level_per_eV_per_atom": 0.56, "mean_states_per_eV_per_atom_in_ranges_from_the_fermi_level": {"−1.5 to 0 eV": 0.56, "−0.3 to 0 eV": 0.59, "0 to 0.3 eV": 0.49, "0 to 1.5 eV": 0.94}, "shares_at_the_fermi_level_percent": {"Sc 3d": 68, "Rh 4d": 6, "In 5p": 6, "Zn 3d": 1, "the rest": 19}, "states_at_the_fermi_level_per_eV_per_atom_of_its_element": {"Sc 3d": 0.77, "Rh 4d": 0.27, "Zn 3d": 0.014, "In 5s": 0.011, "In 5p": 0.26}}, "ground_state": {"method": "r²SCAN", "program": "our DFT code", "energy_above_hull_meV_per_atom": 19, "magnetic_order": "none"}, "notes_on_the_results": {"notes": ["Within 1.5 eV of the Fermi level the density of states, per eV and atom and averaged over about 0.1 eV, is highest (1.67) at +1.30 eV. Within 1.5 eV of the Fermi level it is lowest (0.38) at −0.90 eV."]}, "run_times": {"this_property": ["Our DFT code, r²SCAN single point with density of states (8 atoms, 9×9×9 k-mesh, 16×16×16 k-mesh for the density of states): 22 s on 16 vCPUs (AMD EPYC)."]}}